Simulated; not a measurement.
{"formula": "La3MgAg2", "space_group": "P4/mmm", "property": "relaxed structure and formation energy", "method": {"name": "r²SCAN", "program": "dft", "known_error": "On alloys and other crystals with few anions or none in our tests, it missed measured formation enthalpies by 0.05 eV per atom and volumes by 1.5% on average. Its competing phases and elements may have used any of our builds. Put on one zero, their energies agreed within 0.13 meV per atom in nine of ten, but about one magnetic run in fifty ended in another state."}, "notes": ["A learned potential took the relaxation's first steps, and DFT finished it. No distortion of lower symmetry was looked for, except any that an order of spins or orbitals brings, so the crystal may be unstable against one.", "The hull is built from a list of measured and predicted phases of these elements, in the same method. Most of those were relaxed by a learned potential and then loosely by DFT, which in a few left the potential's cell as it was.", "In our tests the cohesive energies of 22 transition metals missed by 0.4 eV per atom on average, and a compound carries its elements' errors in proportion.", "The states at the Fermi level are averaged over about 0.1 eV.", "A label such as La1 counts that element's sites, in the structure's order.", "The formation energy is relative to double hcp La, hcp Mg and fcc Ag.", "Our list of phases has no other structure of this formula, so none was compared."], "caution": "Some of these results are doubtful; see the notes after them.", "structure": {"cell": {"a": 3.873, "c": 11.596}, "sites": [["La", "1a", 0, 0, 0], ["La", "2g", 0, 0, 0.3216], ["Mg", "1d", 0.5, 0.5, 0.5], ["Ag", "2h", 0.5, 0.5, 0.166]], "relaxed_in": "r²SCAN", "before_relaxation": {"source": "a calculated one from the Alexandria database", "space_group": "P4/mmm", "cell": {"a": 3.883, "c": 11.526}, "sites": [["La", "1a", 0, 0, 0], ["La", "2g", 0, 0, 0.3254], ["Mg", "1d", 0.5, 0.5, 0.5], ["Ag", "2h", 0.5, 0.5, 0.1667]]}}, "values": {"formation_energy_eV_per_atom": -0.209, "energy_above_hull_meV_per_atom": 17, "cohesive_energy_eV_per_atom": 3.42, "band_gap_eV": 0.0, "states_at_fermi_level_per_eV_per_atom": 0.81, "unenhanced_sommerfeld_coefficient_mJ_per_K2_per_mol_of_atoms": 1.9, "density_g_per_cm3": 6.27, "volume_Å3_per_atom": 28.99, "magnetic_order": "ferromagnetic", "kind_of_order_is_decided_in_this_method": false, "dimensions_of_bonding": 3, "is_polar": false, "nearest_neighbours_Å": {"La–Ag": 3.28, "La–Mg": 3.43}, "neighbours": {"La1": "8 Ag at 3.35 Å and 6 La (2 at 3.73 and 4 at 3.87 Å)", "La2": "4 Ag at 3.28 Å, 4 Mg at 3.43 Å and 5 La (1 at 3.73 and 4 at 3.87 Å)", "Mg": "8 La at 3.43 Å", "Ag": "8 La (4 at 3.28 and 4 at 3.35 Å)"}, "shortest_distances_of_other_pairs_Å": {"Ag–Ag": 3.85, "Mg–Mg": 3.87, "Mg–Ag": 3.87}, "lowest_mixture_of_other_formulas": [{"formula": "LaAg", "space_group": "Pnma", "share_of_atoms": 0.417, "formation_energy_eV_per_atom": -0.268, "structure_is_by_analogy": true}, {"formula": "LaMgAg", "space_group": "P-62m", "share_of_atoms": 0.375, "formation_energy_eV_per_atom": -0.268, "structure_is_from": "the Materials Project"}, {"formula": "La4Mg", "space_group": "I4/mmm", "share_of_atoms": 0.208, "formation_energy_eV_per_atom": -0.065, "structure_is_from": "the Materials Project"}], "energy_above_that_mixture_meV_per_atom": 17}, "notes_on_the_results": {"notes": ["The relaxed crystal is itself among the listed phases, one from Alexandria.", "The magnetic order is undecided, since the lowest states are too close to rank with confidence. DFT often gives a metal weak moments that the real one lacks, so this one's may not be real."]}, "run_times": {"relaxation_and_ground_state": ["The learned potential PET-MAD, first guess at the structure, which DFT may not use (6 atoms): 16 s on 4 vCPUs (AMD EPYC).", "r²SCAN single point, 13 runs: from 8 s (6 atoms, 243 k-points, light settings) to 45 s (12 atoms, 100 k-points, spin-polarised, light settings) on 4 vCPUs (AMD EPYC), summing to 4.4 min.", "r²SCAN single point (12 atoms, 128 k-points, spin-polarised, light settings): 27 s on 16 vCPUs (AMD EPYC).", "r²SCAN relaxation (6 atoms, 256 k-points, spin-polarised, 5 steps): 16 s on 16 vCPUs (AMD EPYC).", "r²SCAN single point with band energies (6 atoms, 486 k-points, bands at 126 k-points, spin-polarised): 15 s on 16 vCPUs (AMD EPYC).", "Together these used 34 vCPU-minutes."]}}